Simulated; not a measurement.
{"formula": "Au2P2Se6", "space_group": "C2/m", "property": "Mössbauer parameters", "of": {"nucleus": "197Au"}, "method": {"name": "r²SCAN+rVV10", "program": "dft", "known_error": "Those of linear gold(I) were 11 to 38% too small, and those of square-planar gold(III) up to 1.9 mm/s off, most of all where the measured one is near zero."}, "notes": ["Spin–orbit coupling is left out, which can move the gradients at and beside Au. In our tests it moved some heavy elements' by next to nothing, and Bi's in Bi₂Se₃ by over half."], "values": {"sites": {"Au": {"isomer_shift_mm_per_s": null, "quadrupole_splitting_mm_per_s": 1.37, "Vzz_1e21_V_per_m2": 12.9, "asymmetry": 0.11, "Vzz_axis": "at 90° to its shortest bond (to Se)"}}}, "structure": {"cell": {"a": 6.734, "b": 10.801, "c": 7.378, "beta": 112.92}, "sites": [["Au", "4g", 0, 0.1825, 0], ["P", "4i", 0.4624, 0, 0.8353], ["Se", "4i", 0.2286, 0, 0.215], ["Se", "8j", 0.2191, 0.3331, 0.2783]], "relaxed_in": "r²SCAN+rVV10", "starting_structure": "a calculated one from the Open Quantum Materials Database"}, "ground_state": {"method": "r²SCAN+rVV10", "program": "dft", "energy_above_hull_meV_per_atom": 25, "magnetic_order": "none"}, "notes_on_the_results": {"notes": ["The parameters are for atoms at rest. Velocities are for the γ ray of 77.3 keV. The splitting has the sign of eQVzz, for the ground level's tabulated quadrupole moment Q of +547 mb (Stone, IAEA, INDC(NDS)-0833, 2021).", "At Au the isomer shift comes out as −0.56 mm/s.", "By Löwdin's projections in the DFT code, Au's d orbitals hold 9.62 electrons, and dxy + dx²−y² − (dxz + dyz)/2 − dz² is −0.24, with z along the axis of Vzz. These counts move charge from anions to cations, so they compare only between sites with like neighbours, and to about 0.03 electron. A positive imbalance makes Vzz more positive, but uneven p orbitals, which aren't counted, often outweigh it.", "The isomer shift is against a source in Pt, from the density at the nucleus by a straight line that is fitted to the measured shifts of 12 sites. It misses those by nearly a fifth of their range, so the shift isn't given as a value."]}, "run_times": {"this_property": ["r²SCAN+rVV10 single point with electric field gradients (10 atoms, 1,859 k-points): 2.1 min on 16 vCPUs (Intel Xeon).", "r²SCAN+rVV10 single point with electric field gradients on a coarser k-mesh as a check (10 atoms, 800 k-points): 4.2 min on 4 vCPUs (Intel Xeon).", "r²SCAN+rVV10 single point (10 atoms, 448 k-points): 24 s on 16 vCPUs (AMD EPYC).", "Together these used 57 vCPU-minutes."]}}